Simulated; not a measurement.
{"fragment": "cyclo[C(CH(CH3)2)CH2CH2CH(CH3)CHCH]", "formula": "C10H17", "face": "Ru(0001)", "about": "Part of a network of reactions for the thermal atomic layer deposition of Ru on itself. The slab was cut from the crystal at rev-vdW-DF2's lattice (a = 2.711, c = 4.276 Å), and is 6.4 Å thick, with its lowest 50% of atoms held. In rev-vdW-DF2's tests of this slab with Cl, CO and an adatom, a finer k-mesh than the energies' moved an energy of adsorption by up to 0.01 eV (0.5%), a wider cell (where the site was the same) by 0.01 eV (0.6%), and more held layers by 0.07 eV (3.3%), where the percentages are of those energies' mean size.", "method": "Plane-wave PAW DFT. rev-vdW-DF2 made the structures and vibrations, from starts that learned potentials proposed, and r²SCAN+rVV10, optB88-vdW and RPBE are single points on those structures. optB88-vdW is close kin to rev-vdW-DF2, so their agreement shows little, and RPBE has no dispersion, so it binds large fragments too weakly. A star marks what is adsorbed. Each fragment is alone in its cell on a clean face, where a film that grows is crowded and rough. Energies are electronic, with no zero-point energy unless they say so. The slab is Ru100, with its lowest 50 atoms held, in a cell of 1.59 nm² by 25 Å, with a dipole correction. Its k-mesh is 2×2 shifted for structures and 3×3 shifted for energies, which are extrapolated from a Gaussian smearing of 0.2 eV. Each energy had a search for lower electronic states. rev-vdW-DF2's also tested for a magnet, and the other methods have spin only where it found one. Free molecules and solids were relaxed in rev-vdW-DF2 too, in cells and meshes of their own, and each method has one cutoff for them and the slab. Atoms count as bonded within 1.22 times the sum of their covalent radii plus 0.1 Å, and hollows of different stacking aren't told apart. Wavenumbers are with the slab held still, so by the reduced mass the stretch of a bond to one of its atoms is too low, by up to about half where that atom is much the lighter.", "search": "The learned potential PET-MAD relaxed 64 starts, which were made by docking it at random sites. It then tried 32 changes to the lowest. Another learned potential relaxed 96 more starts. DFT relaxed 4 of the proposed structures.", "known_errors": ["Against 9 binding energies of H, O and small molecules on Ru, Rh and Ir, derived from measurements, the mean absolute error was 0.33 eV (29% of the mean size) in rev-vdW-DF2, 0.49 (43%) in r²SCAN+rVV10, 0.33 (29%) in optB88-vdW and 0.29 (25%) in RPBE. In rev-vdW-DF2, all of them were too strong. RPBE's error is mostly that of NH₃ and two alkanes, which it binds too weakly or not at all. In rev-vdW-DF2, 7 differences between them of over 0.2 eV (0.61 on average) were 25% off, and 100% had the right sign. So rev-vdW-DF2 missed our pass mark (0.2 eV and 25%, with differences under 50% off and 85% right in sign). Trends between faces are barely tested. No measured case had a halogen, a precursor or a large ligand, or was on Mo or a compound.", "A random 75 early fragments were searched again, about three times as hard and from another seed. In rev-vdW-DF2 that found a state over 0.1 eV lower (3% of a mean formation energy) in 6 of them, by at most 0.8 eV. The larger ones among them had had about 50 to 65 starts on PET-MAD, where later ones have 112."], "first_starts_that_became_something_else_on_PET-MAD": {"cyclo[C(CH(CH3)2)CCHCH(CH3)CH2CH2]* + H*": 2}, "formation_energy_eV": {"reaction": "10 CH4(g) → cyclo[C(CH(CH3)2)CH2CH2CH(CH3)CHCH]* + 11.5 H2(g)", "rev-vdW-DF2": 5.71, "r²SCAN+rVV10": 6.33, "optB88-vdW": 5.78, "RPBE": 9.77, "range": "4.06 eV, 59% of their mean size (0.62 eV without RPBE)", "signs": "agree"}, "in_rev-vdW-DF2": {"bonded": "C to 1 Ru (×2); C to 3 Ru; H to 1 Ru", "bonds_to_the_slab_Å": {"C7–Ru(s)": [2.17], "C9–Ru(s)": [2.42, 2.45, 2.49], "H10–Ru(s)": [1.99], "C11–Ru(s)": [2.19]}, "own_bonds_Å": {"C1–C5": 1.52, "C5–C7": 1.52, "C7–C9": 1.46, "C9–H10": 1.14, "C9–C11": 1.46, "C11–C12": 1.54, "C12–C14": 1.52, "C12–C18": 1.54, "C11–C22": 1.53, "C5–C25": 1.52, "C22–C25": 1.52}, "bader_charge_e": -0.27, "bader_charges_e": {"C1": 0.02, "C5": 0.07, "C7": -0.13, "C9": -0.19, "C11": -0.1, "C12": 0.07, "C14": 0.01, "C18": 0.02, "C22": 0.04, "C25": 0.04}, "work_function_eV": {"clean": 5.29, "with_it": 4.27}, "d_band_centre_of_the_bonded_atoms_when_clean_eV": -1.46, "largest_move_of_a_slab_atom_Å": 0.08, "wavenumbers_cm-1": "56 71 76 110 133 138 180 200 222 245 276 285 296 315 344 362 405 429 483 487 532 580 616 701 760 816 832 876 885 894 907 928 957 1000 1020 1028 1038 1058 1069 1084 1114 1125 1140 1186 1198 1215 1247 1262 1267 1273 1293 1323 1334 1337 1343 1358 1371 1380 1384 1405 1423 1426 1438 1443 2476 2487 2595 2718 2726 2827 2871 2915 2933 2949 2951 2956 2959 3002 3012 3012 3015", "poses_and_their_eV_above_it_on_the_structures_mesh": [["C to 1 Ru (×2); C to 3 Ru; H to 1 Ru", 0.0], ["C to 1 Ru (×2); C to 3 Ru; H to 1 Ru", 0.05], ["C to 1 Ru (×2); C to 3 Ru; H to 1 Ru (×2)", 0.06], ["C to 1 Ru (×2); C to 3 Ru; H to 1 Ru (×2)", 0.1]], "structure_Å": "C1 0.00 0.00 3.13; H2 0.90 -0.63 3.16; H3 0.05 0.62 2.20; H4 0.04 0.72 3.97; C5 -1.28 -0.82 3.16; H6 -1.36 -1.27 4.17; C7 -1.28 -2.00 2.19; H8 -0.49 -2.73 2.43; C9 -2.56 -2.62 1.91; H10 -2.54 -3.76 1.95; C11 -3.85 -2.04 2.25; C12 -4.91 -3.03 2.77; H13 -5.06 -3.85 2.00; C14 -6.26 -2.39 3.03; H15 -6.58 -1.70 2.20; H16 -7.05 -3.14 3.15; H17 -6.25 -1.76 3.93; C18 -4.44 -3.80 4.01; H19 -4.23 -3.11 4.85; H20 -3.53 -4.38 3.81; H21 -5.22 -4.51 4.34; C22 -3.82 -0.75 3.07; H23 -3.97 -1.01 4.14; H24 -4.68 -0.10 2.80; C25 -2.53 0.04 2.99; H26 -2.54 0.87 3.72; H27 -2.45 0.60 2.00; Ru(s) -1.15 -1.76 0.04; Ru(s) -2.51 -4.16 0.00; Ru(s) -3.90 -1.78 0.08"}, "run_times": ["a search for a fragment's poses with the learned potential PET-MAD (127 atoms): 360 s on 16 vCPUs (AMD EPYC).", "relaxations with a learned potential, and not DFT (127 atoms): 18 s on one shared H100.", "rev-vdW-DF2 relaxation of a slab, 5 runs (100 to 127 atoms): 82 to 227 s each on 16 vCPUs (AMD EPYC).", "rev-vdW-DF2 single point on a slab, with a search for lower electronic states, 3 runs (100 to 127 atoms): 47 to 809 s each on 16 vCPUs (AMD EPYC).", "r²SCAN+rVV10 single point on a slab, with a search for lower electronic states, 2 runs (100 to 127 atoms): 266 to 292 s each on 16 vCPUs (AMD EPYC).", "optB88-vdW single point on a slab, with a search for lower electronic states, 2 runs (100 to 127 atoms): 78 to 100 s each on 16 vCPUs (AMD EPYC).", "RPBE single point on a slab, with a search for lower electronic states, 2 runs (100 to 127 atoms): 54 to 79 s each on 16 vCPUs (AMD EPYC).", "rev-vdW-DF2 force constants of an adsorbate by finite differences in the DFT code, 5 runs (127 atoms): 893 to 1,336 s each on 16 vCPUs (AMD EPYC)."]}